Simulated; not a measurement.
{"formula": "Ca2Rh3PtSi4", "space_group": "P-4m2", "property": "optical response and colour of a metal", "method": {"name": "r²SCAN", "program": "dft", "known_error": "In our tests on 21 metals, its reflectance near 633 nm missed the measured one by 4 percentage points in the median, but by 19 to 28 in copper, TiN and AuAl₂, and in an earlier test by 38 in VN."}, "notes": ["The spectrum is that of independent particles, without local fields or spin–orbit coupling. The free electrons' damping isn't calculated, but taken as 0.1 eV. The transitions between bands are smeared by 0.1 eV, and their lifetimes, which would smooth peaks and dips, are left out.", "A reflectance is a flat surface's at normal incidence, and the colour is that of its mirror reflection in daylight. They and ε are means over polarisations. The film is free-standing and has that mean ε, and the sunlight is AM1.5G. The sphere is far smaller than the wavelength, and a value for a range is a mean over photon energy.", "The lowest plasmon is taken as the first energy at which ε₁ rises through zero with an ε₂ under 2, or under 5 if that zero is sharp. The strongest peak of energy loss can lie far higher. Over 8 eV ε₁ often grazes zero, so the plasmon can be many eV wide, and another zero could have counted. Its energy hasn't been tested against measurement."], "structure": {"cell": {"a": 4.076, "c": 10.065}, "sites": [["Ca", "2g", 0, 0.5, 0.2557], ["Rh", "1a", 0, 0, 0], ["Rh", "2g", 0, 0.5, 0.6273], ["Pt", "1b", 0.5, 0.5, 0], ["Si", "1c", 0.5, 0.5, 0.5], ["Si", "1d", 0, 0, 0.5], ["Si", "2g", 0, 0.5, 0.8672]], "relaxed_in": "r²SCAN", "starting_structure": "a calculated one from the Alexandria database"}, "values": {"unscreened_plasma_energy_of_free_electrons_eV": 4.14, "least_unscreened_plasma_energy_over_polarisations_eV": 2.95, "polarisation_of_plasmon_and_onset": "across c", "lowest_plasmon_eV": 17.79, "interband_onset_eV": null, "reflectance_percent": {"450 nm": 44, "550 nm": 56, "633 nm": 66, "650 nm": 67}, "permittivity_at_633_nm": {"ε1": -9.5, "ε2": 10}, "interband_ε2": {"0.5 eV": 88, "0.75 eV": 66, "1 eV": 42, "1.25 eV": 31, "1.5 eV": 21, "2 eV": 9.7, "3 eV": 8.4, "5 eV": 5.8}, "plasmonic_quality_−ε1/ε2_at_633_nm": 0.9, "colour_CIELAB": {"L*": 80, "a*": 4, "b*": 13, "C*": 13}, "sunlight_absorbed_by_an_opaque_piece_percent": 36, "daylight_through_a_10_nm_film_percent": 41, "width_of_hyperbolic_range_eV": 0.0, "absorption_of_a_small_sphere_in_water_um2_per_um3": {"400 to 700 nm": 26, "700 to 1350 nm": 4.7}, "mean_interband_ε2_from_800_to_2500_nm": 47}, "ground_state": {"method": "r²SCAN", "program": "dft", "energy_above_hull_meV_per_atom": 89, "magnetic_order": "none"}, "notes_on_the_results": {"notes": ["The free electrons' plasma energy is 4.14 eV (4.6 across c and 3.0 along c). The plasmon is given for light polarised across c, where the crystal conducts best. That polarisation's ε₁ first rises through zero at 3.26 eV, but with an ε₂ of 7.4 that is too damped to count as a plasmon. The lowest zero that is sharp, or has little loss, is the plasmon at 17.79 eV.", "For light polarised across c, the ε₂ of the transitions between bands is already over 1 at 0.3 eV, the lowest energy that is looked at, so no onset is given. A clear window, in which it stays under 1 just above the plasmon, is looked for only where the plasmon lies under 5 eV.", "At 633 nm, by axis, ε is −6.4 + 11i across c and −16 + 8.8i along c. Depending on the polarisation, it reflects 59% across c and 80% along c, a contrast of 21 points.", "The absorption of a small sphere of it in water has no strong, clear peak between 0.5 and 5 eV. The sphere's plasmon needs ε₁ near −3.5 and a small ε₂.", "From 3.88 eV to 4.25 eV, ε₁ is negative for one polarisation and positive for another, and that is the widest of several such stretches. But to count as hyperbolic it has to be larger in size than ε₂ in both, and no such range is 0.05 eV wide. Within that stretch it comes nearest at 4.01 eV, where ε is −1.1 + 6.2i across c and 0.91 + 5.0i along c."]}, "run_times": {"this_property": ["r²SCAN single point with independent-particle optics (10 atoms, 384 k-points, 192-point k-mesh for the optics, 136 bands, k·p interpolation between the k-points): 78 s on 4 vCPUs (Intel Xeon)."]}}